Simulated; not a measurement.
{"material": "NiB", "space_group": "Cmcm (63)", "method": "Plane-wave PAW DFT in our DFT code, on a perfect, fully ordered crystal, which may really be disordered, or stable only at another pressure or temperature. The main method, r²SCAN, relaxed it at 0 K within its space group, and searched its primitive cell for a lower electronic or magnetic state. Its Fermi surface is in r²SCAN, PBEsol, LAK (the meta-GGA of Lebeda, Aschebrock and Kümmel) and HSE06, all from that structure and any moments, with no further search. Spin–orbit coupling is left out unless it's named. The interpolated bands were cut into sheets at a row of energies, for a thermal mean at 295 K, and Chambers's formula was summed over the electrons' semiclassical orbits on them, without magnetic breakdown. Except in any section on phonons, the scattering isn't calculated. Every state is assumed to have either the same mean free path λ or the same relaxation time, whose size then cancels from the weak-field Hall coefficient.", "definitions": "The Hall tensor R is that of E = (R B) × J, and is negative for electrons. Its mean is a third of its trace. The Hall density is 1/|eR|, from that mean, and counts the carriers only for a single round pocket. ρλ is the resistivity times an equal path, and its mean is that of the mean conductivity. The Hall mobility is the size of the mean R over the mean resistivity, so in an anisotropic metal it mixes directions. It's left out where the anisotropy is extreme, or puts it above the mobility for every choice of axes. The ballistic conductance is per area of the named plane. x lies along a, y in the plane of a and b, and z at right angles to both.", "tests": "Our tests, as shares of a Hall tensor's largest component (or of 0.5e-10 m³/C, if that is more), for assumed scattering: in the main method, finer meshes and sheets moved about 4,000 metals' tensors at 0 K by a median 0.3%, about one in 100 by over 10%, and the worst by 56%. Our own sum over the triangles stands in for the orbits where the usual sheets failed, where ρλ differs over tenfold between directions, or where the tensors at 0 and 295 K lie very far apart. In PBEsol, VASP with BoltzTraP2 repeated 131 cells of up to 8 atoms within a median 2.5% for equal paths and 5% for equal times, though a tenth were over about 20% off, and the worst 73%. The finer settings moved the mean transverse magnetoresistance at 100 T nm by a median 0.3% of itself and up to 20%, where it's over 0.001%. HSE06's k-mesh is twice as coarse as the others', and neither it nor the phonons' meshes were tested.", "lab_check": "Our Hall coefficients missed their lab check, which was fixed beforehand for equal paths. In 15 nonmagnetic compounds at room temperature, two of them silicides and none an aluminide, the main method's differed from the measured ones by a median 59%, with one sign wrong, and 5 of 14 elements' signs were wrong too. For equal times the compounds' differed by 57%, with no sign wrong. With the phonons' own scattering they differed by 39%, with no sign wrong, in the 14 that gave a value. Most of the measurements are of films or were read off figures, and three doubtful ones were left out. Other studies of three of our worst misses, which we looked for only afterwards, differ from those used by up to tenfold and lie nearer to ours, so these figures may overstate our errors up to twofold.", "series": ["The B–Ni system: Hall coefficients", "Crystals in Cmcm with 2 B and 2 X in the primitive cell: Hall coefficients", "Crystals in Cmcm with 2 Ni and 2 X in the primitive cell: Hall coefficients"], "doubts": ["Some of these results are doubtful; see the notes after them."], "with_the_phonons'_scattering": {"method": "The linearised Boltzmann equation was solved at 295 K, at each functional's own 0 K lattice and without spin–orbit coupling, with harmonic phonons and their couplings from density-functional perturbation theory. It leaves out thermal expansion, anharmonicity, defects and all other scattering. The mean free path is ρλ over the resistivity, averaged over three axes.", "by_method": {"r²SCAN": {"Hall_coefficient_1e-10_m3_C": {"field along a": 1.08, "field along b": 3.94, "field along c": 1.5, "mean": 2.17}, "resistivity_uohm_cm": {"along a": 11.6, "along b": 9.33, "along c": 8.16, "mean": 9.5}, "mean_free_path_nm": 11.5, "Hall_mobility_cm2_V_s": 23.0, "cell_lengths_A": [2.918, 7.305, 2.963]}, "PBEsol": {"Hall_coefficient_1e-10_m3_C": {"field along a": 1.14, "field along b": 3.75, "field along c": 1.62, "mean": 2.17}, "resistivity_uohm_cm": {"along a": 12.3, "along b": 9.72, "along c": 8.22, "mean": 9.8}, "mean_free_path_nm": 11.1, "Hall_mobility_cm2_V_s": 22.0, "cell_lengths_A": [2.892, 7.304, 2.969]}, "RPBE": {"Hall_coefficient_1e-10_m3_C": {"field along a": 0.942, "field along b": 4.06, "field along c": 1.46, "mean": 2.15}, "resistivity_uohm_cm": {"along a": 13.4, "along b": 10.7, "along c": 9.46, "mean": 10.9}, "mean_free_path_nm": 10.4, "Hall_mobility_cm2_V_s": 20.0, "cell_lengths_A": [2.974, 7.411, 3.0]}}, "the_resistivity's_lab_check": "This method missed its lab check. At room temperature the main method differed from the measured phonon-limited resistivities of 10 compounds by a factor of 1.6 on average (7 too low). Studies of one compound can differ by 70%. It differed from 16 less certain values, most of which include defects' resistance, by a factor of 1.9 on average (15 too low)."}, "Hall_coefficient_at_295_K_for_assumed_scattering_1e-10_m3_C": {"r²SCAN": {"equal_mean_free_paths": {"field along a": 0.815, "field along b": 3.02, "field along c": 0.751, "mean": 1.53}, "equal_relaxation_times": {"field along a": 0.486, "field along b": 3.2, "field along c": 1.68, "mean": 1.79}}, "PBEsol": {"equal_mean_free_paths": {"field along a": 0.816, "field along b": 2.97, "field along c": 0.976, "mean": 1.59}, "equal_relaxation_times": {"field along a": 0.488, "field along b": 3.26, "field along c": 1.9, "mean": 1.88}}, "LAK": {"equal_mean_free_paths": {"field along a": 0.807, "field along b": 3.05, "field along c": 0.639, "mean": 1.5}, "equal_relaxation_times": {"field along a": 0.476, "field along b": 3.22, "field along c": 1.59, "mean": 1.76}}, "HSE06": {"equal_mean_free_paths": {"field along a": 0.677, "field along b": 3.01, "field along c": 0.112, "mean": 1.27}, "equal_relaxation_times": {"field along a": 0.407, "field along b": 2.76, "field along c": 1.12, "mean": 1.43}}}, "its_mean_for_equal_paths": {"sign": "All 4 methods with a value have it positive, though they share that assumption.", "range_across_methods_1e-10_m3_C": 0.32, "as_percent_of_their_mean_size": 22.0}, "from_that_mean": {"r²SCAN": {"sign": "as of holes", "Hall_density_1e22_per_cm3": 4.08, "Hall_density_per_atom": 0.322, "Hall_mobility_for_each_nm_of_path_cm2_V_s": 1.41}, "PBEsol": {"sign": "as of holes", "Hall_density_1e22_per_cm3": 3.93, "Hall_density_per_atom": 0.31, "Hall_mobility_for_each_nm_of_path_cm2_V_s": 1.44}, "LAK": {"sign": "as of holes", "Hall_density_1e22_per_cm3": 4.17, "Hall_density_per_atom": 0.329, "Hall_mobility_for_each_nm_of_path_cm2_V_s": 1.37}, "HSE06": {"sign": "as of holes", "Hall_density_1e22_per_cm3": 4.92, "Hall_density_per_atom": 0.389, "Hall_mobility_for_each_nm_of_path_cm2_V_s": 1.17}}, "by_band_in_r²SCAN_for_equal_paths": {"about": "The bands near the Fermi level, upwards in energy, but for those with next to no part. Two that a screw axis sticks together on a face of the zone count as one.", "bands": [{"percent_of_the_conductivity": 100.0, "part_of_the_mean_Hall_coefficient_1e-10_m3_C": 1.53}]}, "magnetoresistance": {"about": "The rise of the resistivity in a field, in % and to no finer than 0.001, for equal paths. It depends only on the field times the path. A mean is over fields and currents along x, y and z. These values have no lab check.", "transverse_mean": {"r²SCAN": {"100 T nm": 0.69, "1000 T nm": 20.0}, "PBEsol": {"100 T nm": 0.77, "1000 T nm": 20.0}, "LAK": {"100 T nm": 0.72, "1000 T nm": 20.0}, "HSE06": {"100 T nm": 0.66, "1000 T nm": 20.0}}, "longitudinal_mean": {"r²SCAN": {"100 T nm": 0.63, "1000 T nm": 13.0}, "PBEsol": {"100 T nm": 0.69, "1000 T nm": 13.0}, "LAK": {"100 T nm": 0.65, "1000 T nm": 13.0}, "HSE06": {"100 T nm": 0.59, "1000 T nm": 13.0}}, "in_r²SCAN_at_100_T_nm": {"field along x": {"current along x": 0.9, "current along y": 0.71, "current along z": 0.47}, "field along y": {"current along x": 1.3, "current along y": 0.64, "current along z": 0.55}, "field along z": {"current along x": 0.63, "current along y": 0.56, "current along z": 0.36}}}, "Fermi_surface": {"r²SCAN": {"rho_lambda_1e-16_ohm_m2": {"along a": 14.4, "along b": 10.9, "along c": 8.67, "mean": 10.8}, "mean_speed_1e5_m_s": 5.75, "ballistic_conductance_1e15_S_m2": {"(001)": 0.848, "(100)": 0.583, "(010)": 0.704, "(110)": 0.604, "(101)": 0.68, "(011)": 0.797, "(111)": 0.677}}, "PBEsol": {"rho_lambda_1e-16_ohm_m2": {"along a": 14.9, "along b": 11.0, "along c": 8.71, "mean": 11.0}, "mean_speed_1e5_m_s": 5.36, "ballistic_conductance_1e15_S_m2": {"(001)": 0.841, "(100)": 0.566, "(010)": 0.694, "(110)": 0.588, "(101)": 0.67, "(011)": 0.79, "(111)": 0.667}}, "LAK": {"rho_lambda_1e-16_ohm_m2": {"along a": 14.3, "along b": 11.1, "along c": 8.75, "mean": 10.9}, "mean_speed_1e5_m_s": 5.8, "ballistic_conductance_1e15_S_m2": {"(001)": 0.841, "(100)": 0.584, "(010)": 0.693, "(110)": 0.602, "(101)": 0.675, "(011)": 0.79, "(111)": 0.672}}, "HSE06": {"rho_lambda_1e-16_ohm_m2": {"along a": 13.4, "along b": 11.3, "along c": 8.73, "mean": 10.8}, "mean_speed_1e5_m_s": 7.86, "ballistic_conductance_1e15_S_m2": {"(001)": 0.846, "(100)": 0.612, "(010)": 0.688, "(110)": 0.623, "(101)": 0.687, "(011)": 0.793, "(111)": 0.684}}}, "at_0_K": {"Hall_coefficient_1e-10_m3_C": {"r²SCAN": {"equal_mean_free_paths": {"field along a": 0.87, "field along b": 3.09, "field along c": 0.74, "mean": 1.57}, "equal_relaxation_times": {"field along a": 0.505, "field along b": 3.24, "field along c": 1.68, "mean": 1.81}}}, "largest_change_of_a_component_with_finer_meshes_and_sheets_in_r²SCAN": {"equal_mean_free_paths": {"1e-10_m3_C": 0.004, "percent_of_the_largest_component": 0.1}, "equal_relaxation_times": {"1e-10_m3_C": 0.005, "percent_of_the_largest_component": 0.2}}}, "copper_calculated_likewise": {"Hall_coefficient_at_295_K_1e-10_m3_C": {"with_the_phonons'_scattering": {"r²SCAN": -0.399, "PBEsol": -0.389, "RPBE": -0.477}, "equal_mean_free_paths": {"r²SCAN": -0.357, "PBEsol": -0.358, "LAK": -0.35, "HSE06": -0.375}, "equal_relaxation_times": {"r²SCAN": -0.452, "PBEsol": -0.453, "LAK": -0.444, "HSE06": -0.472}}, "transverse_magnetoresistance_at_100_T_nm_percent": {"r²SCAN": 0.027, "PBEsol": 0.027, "LAK": 0.027, "HSE06": 0.028}}, "structure_in_r²SCAN": {"conventional_cell": {"lengths_A": [2.9183, 7.3053, 2.9629], "angles_deg": [90.0, 90.0, 90.0]}, "primitive_vectors_A": [[1.4592, -3.6526, 0.0], [1.4592, 3.6526, 0.0], [0.0, 0.0, 2.9629]], "fractional_sites": [["Ni", 0.8533, 0.1467, 0.25], ["Ni", 0.1467, 0.8533, 0.75], ["B", 0.568, 0.432, 0.25], ["B", 0.432, 0.568, 0.75]]}, "notes_on_the_results": {"doubts": ["In HSE06 the program warned of a possible lower state, with a gap or unpaired spins, though true metals can get that warning too. None was searched for."]}, "run_times": ["r²SCAN relaxation of the crystal, with a search for lower electronic states, in our DFT code (4 atoms): 74 s on 32 vCPUs (AMD EPYC).", "r²SCAN Fermi sheets at 295 K, with their orbits in a magnetic field, in our DFT code (4 atoms): 82 s on 16 vCPUs (AMD EPYC).", "r²SCAN Fermi sheets at 0 K, with their orbits in a magnetic field, in our DFT code, 2 runs (4 atoms): 21 to 79 s each on 16 vCPUs (AMD EPYC 9755, Intel Xeon).", "PBEsol Fermi sheets at 295 K, with their orbits in a magnetic field, in our DFT code (4 atoms): 168 s on 16 vCPUs (Intel Xeon).", "LAK Fermi sheets at 295 K, with their orbits in a magnetic field, in our DFT code (4 atoms): 131 s on 16 vCPUs (Intel Xeon).", "HSE06 Fermi sheets at 295 K, with their orbits in a magnetic field, in our DFT code (4 atoms): 124 s on 16 vCPUs (AMD EPYC 9755).", "r²SCAN phonons and their Hall coefficient, in our DFT code (4 atoms): 1,449 s on 32 vCPUs (AMD EPYC 9755).", "PBEsol relaxation of the crystal, with a search for lower electronic states, in our DFT code (4 atoms): 50 s on 32 vCPUs (AMD EPYC).", "PBEsol phonons and their Hall coefficient, in our DFT code (4 atoms): 546 s on 32 vCPUs (AMD EPYC).", "RPBE relaxation of the crystal, with a search for lower electronic states, in our DFT code (4 atoms): 69 s on 32 vCPUs (Intel Xeon).", "RPBE phonons and their Hall coefficient, in our DFT code (4 atoms): 914 s on 32 vCPUs (Intel Xeon)."]}